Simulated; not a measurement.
{"material": "amorphous Al₇₇La₂₃ oxide", "nominal_atomic_percent": {"Al": 30.8, "La": 9.2, "O": 60.0}, "how_its_cells_were_made": "The learned potential PET-MAD-S 1.6 cooled 6 melts of about 100 atoms (starting temperature 3400 to 4200 K) at 74 to 92 K/ps, with its pressure corrected to DFT's, to 45% of their starting temperature, and then to 300 K in a few ps. VASP, in r²SCAN+rVV10 without spin, then relaxed each glass's atoms and volume at 0 K. Springs kept the hot anions from pairing. So fast a quench leaves more disorder than a real glass has, and the composition may really crystallise or unmix.", "cell": "Number 4 of 6. One cell's values scatter about the glass's.", "atoms_in_the_cell": {"Al": 30, "La": 10, "O": 60}, "structure": {"method": "A learned potential's quench, last relaxed in r²SCAN+rVV10 by our DFT code.", "cubic_cell_side_angstrom": 10.785, "positions_angstrom": {"Al": [[4.49, 1.84, 9.14], [4.5, 4.47, 10.3], [5.76, 6.9, 6.48], [7.28, 0.42, 9.62], [10.11, 6.98, 5.25], [0.83, 10.55, 4.29], [4.65, 5.02, 4.55], [5.91, 8.5, 0.54], [1.61, 5.36, 9.44], [5.96, 7.84, 3.68], [7.99, 8.54, 6.36], [3.38, 4.26, 2.45], [8.05, 5.07, 5.8], [9.96, 6.81, 8.19], [8.35, 8.35, 9.57], [8.47, 7.25, 1.65], [4.11, 4.65, 7.42], [7.16, 5.27, 8.62], [6.91, 3.24, 10.77], [1.66, 0.64, 10.18], [3.35, 6.87, 0.49], [5.21, 9.86, 5.47], [6.88, 4.9, 2.94], [3.42, 9.1, 2.8], [1.12, 8.45, 9.79], [8.67, 9.82, 4.09], [2.62, 1.31, 2.35], [1.97, 5.27, 5.4], [0.86, 3.23, 0.98], [9.05, 4.22, 0.94]], "La": [[3.39, 1.89, 5.65], [0.68, 7.24, 2.44], [2.47, 8.47, 6.08], [5.86, 0.7, 2.12], [4.45, 9.55, 8.75], [10.52, 3.0, 4.27], [7.26, 1.8, 6.41], [9.63, 0.08, 1.18], [10.06, 3.17, 8.31], [10.08, 10.44, 7.72]], "O": [[6.0, 10.08, 10.59], [4.61, 7.71, 10.44], [5.86, 0.91, 8.52], [6.82, 8.9, 4.86], [1.09, 9.87, 0.0], [0.92, 10.28, 6.0], [3.81, 2.52, 2.67], [7.6, 8.93, 8.05], [9.54, 2.23, 6.1], [7.85, 4.2, 7.34], [5.61, 5.68, 7.71], [5.0, 2.77, 10.58], [5.68, 0.71, 4.85], [2.92, 7.65, 1.95], [3.28, 0.67, 9.59], [0.85, 4.01, 10.22], [8.39, 1.28, 8.37], [3.11, 5.89, 6.57], [9.49, 5.79, 1.54], [6.21, 4.78, 10.02], [5.18, 4.66, 2.93], [1.69, 1.27, 3.86], [7.47, 7.75, 0.26], [8.54, 3.83, 10.07], [5.42, 8.7, 2.2], [3.01, 5.15, 3.99], [10.23, 8.16, 9.3], [9.81, 7.83, 6.75], [1.72, 9.22, 3.56], [5.09, 8.45, 6.78], [1.58, 4.13, 2.25], [8.64, 10.07, 10.06], [3.59, 10.68, 2.08], [5.36, 6.56, 4.8], [8.58, 10.22, 5.86], [3.69, 5.18, 0.89], [7.52, 6.75, 6.21], [1.03, 6.72, 4.91], [1.44, 3.63, 5.7], [1.72, 6.87, 10.48], [10.03, 2.9, 1.59], [0.45, 1.25, 9.08], [9.76, 8.46, 1.55], [7.18, 6.7, 2.81], [2.13, 8.74, 8.41], [9.43, 8.13, 4.14], [4.26, 8.88, 4.33], [0.41, 5.62, 8.17], [7.77, 10.4, 2.66], [7.41, 3.92, 1.59], [9.71, 5.29, 5.33], [4.77, 3.87, 5.82], [3.85, 10.57, 6.48], [3.94, 2.9, 7.9], [1.58, 1.59, 0.93], [10.06, 0.12, 3.62], [3.33, 5.05, 9.11], [8.38, 6.51, 8.89], [7.34, 1.53, 0.27], [7.44, 4.18, 4.45]]}}, "density": {"method": "The volume that VASP's r²SCAN+rVV10 gave after the learned potential's quench.", "known_error": "It was 4% from the measured density (root mean square) in 45 oxide glasses and dense films.", "g_per_cm3": 4.18}, "thermal_conductivity": {"method": "Calculated by the harmonic theory of Allen and Feldman, in r²SCAN+rVV10 without spin, by our plane-wave PAW DFT code. That relaxed the cell's atoms again at its volume, to 0.003 eV/Å, and found its force constants by perturbation theory, at 500 eV and Γ. They were interpolated to 4×4×4 wavevectors, with the long-ranged forces of the Born charges. A mode's diffusivity sums its couplings to the others by the heat flux, and we gave that sum's delta function a Gaussian's standard deviation of 1.3 meV, which is four spacings of the lower half of the modes. The modes have Bose–Einstein statistics, and the structure is frozen at every temperature. Anharmonicity, the long free paths of sound waves, any electrons' heat and a film's interfaces are left out.", "known_error": "It usually reads low, and it failed its check on films. For about 55 bulk oxide glasses at room temperature, it gave a median 0.8 of the measured value, and 0.65 to 1.1 for eight in ten. About a quarter of those were measured as diffusivities, which we multiplied by our own heat capacities. For 19 oxide and nitride films the median was 0.8 too, but that range was 0.5 to 1.6, and it predicted the changes between one laboratory's films no better than assuming none. In–Zn and In–Ga–Zn oxides read 0.45 to 0.75, and no oxide of Hf or Zr could be checked. Other temperatures are nearly unchecked, and the cold values can be much lower still, as Si₃N₄'s was at 100 K.", "at_300_k_w_per_m_k": 0.993, "along_x_y_and_z_at_300_k_w_per_m_k": [1.02, 0.95, 1.01], "by_temperature_w_per_m_k": {"100 K": 0.431, "150 K": 0.639, "200 K": 0.795, "250 K": 0.909, "300 K": 0.993, "400 K": 1.1, "500 K": 1.16, "600 K": 1.2}}, "dielectric_response": {"method": "Perturbation theory in r²SCAN+rVV10 by our DFT code, on a shifted 2×2×2 mesh, with the ions' part from the harmonic modes at Γ. One soft mode can dominate that part in a cell.", "known_error": "These weren't themselves checked against measurements. In 356 oxide cells both constants were a median 2% above those of a method in VASP, whose static constant erred by about 25% against measured oxides. That one was 1.6 to 1.8 times too high for five of nine films with much La or Zr, and only 0.4 to 0.6 of the four highest measured constants, those of Nb₂O₅, SrTa₂O₆, LaLuO₃ and a bismuth borate.", "electronic_dielectric_constant": 3.2, "static_dielectric_constant": 14.4, "mean_born_charges_e": {"Al": 2.71, "La": 3.92, "O": -2.01}}, "run_times": ["r²SCAN+rVV10 relaxation, perturbation theory with a field and Allen–Feldman sums in our DFT code (100 atoms): 379 s on 16 vCPUs (AMD EPYC)."]}